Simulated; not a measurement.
{"material": "amorphous Ga₀.₇Sc₀.₃O₁.₂₉N₀.₁₄ on Si", "family": "amorphous insulators on silicon, germanium and other cubic channels", "design": {"channel": "Si", "host": "Ga", "guest": "Sc", "share": 0.3, "nitrogen": 0.1}, "what": "one periodic stack of amorphous Ga₀.₇Sc₀.₃O₁.₂₉N₀.₁₄ and Si(001), with two interfaces", "formula": "Ga37Sc16N9O82Si88", "method": "A stack is periodic, with two abrupt interfaces on Si(001), and has no native oxide, interlayer, hydrogen or fixed charge. The insulator has just enough extra anions to take the electrons of the faces' cut bonds. The insulator was melted and quenched between the faces by the learned potential PET-MAD, with every mass set to 25 u, under restraints that keep the channel whole, its back bonds free of anions, the anions apart and the film unpolarised. Then r²SCAN relaxed it for up to about eight steps at one k-point, with the channel's inner planes held, and lined up the two sides by the potentials at their atoms. The insulator's edges are medians over 6 cells of the glass alone, which PET-MAD quenched and r²SCAN relaxed. They are from PBE0 with 1/ε∞ of exact exchange, in one snapshot of PET-MAD's zero-point and 300 K vibrations. The channel's edges are HSE06's at r²SCAN's lattice, with the valence edge raised as spin–orbit coupling raises r²SCAN's. The code is our DFT code, but for the channel's lattice and spin–orbit shift and the glass's ε∞, which are VASP's.", "check_against_measurements": {"summary": "This method failed its check, against internal photoemission from one group on 12 channels and photoemission from seven groups on silicon. Between channels, a change in the insulator's conduction edge over the channel's valence edge was 0.68 eV off (root mean square), where 0.5 was allowed and predicting no change gives 0.70. A change of insulator was 0.69 eV off for electrons, against 0.64, and 0.87 for holes, against 0.92. Without silica, both were about twice as far off as predicting no change. Against internal photoemission, the conduction edges of insulators other than silica lay 0.5 eV too low on silicon, on average, and 0.5 eV too high on germanium. Barriers for holes were 0.7 eV too high on average, and Al₂O₃'s and HfO₂'s on silicon 0.9 to 2.3 eV too high. Nine of the alloy channels weren't compared, SiGe among them. The channel's gap, which the barrier for electrons subtracts, is unchecked, as are the density, the permittivity and the bonds.", "properties": {}}, "caveats": ["The potential feels no long-range field, and it sets where the ions near the interface end up, and so the interface's dipole. Melting eight pairs again in r²SCAN moved their mean barriers by up to 0.7 eV, and the standard errors leave that out.", "A stack has a gap if r²SCAN gives it over 0.3 eV at its one k-point. The others are averaged in, and the mean is unsound if they are the majority.", "By our own rule, a cell is partly crystallised if its cations' strongest Bragg peak is over half a perfect crystal's. Glassy ones have 0.15 to 0.4 of it, and some lie between.", "The hybrid's gaps of these glasses can miss those of real films by about 2 eV either way. Silica's is 9.9 eV against a measured 8.9 (Afanas'ev and Stesmans, 2000)."], "this_stack": {"electron_barrier_ev": null, "hole_barrier_ev": null, "r2scan_gap_at_one_k_point_ev": 0.011}, "mean_of_all_stacks": {"electron_barrier_ev": null, "hole_barrier_ev": null, "percent_with_a_gap": 10.0}, "partly_crystallised": false, "strongest_bragg_peak_of_the_cations": 0.245, "mean_atom_of_the_channel_faces": {"bonds_to_insulator_anions": 2.0, "bonds_to_insulator_cations": 0.062, "bonds_along_the_face": 0.0, "share_with_under_four_bonds": 0.0}, "largest_force_left_ev_angstrom": 1.447, "quench_ps": 13.8, "structure_from_learned_potential": {"lattice_angstrom": [[10.88, 0.0, 0.0], [0.0, 10.88, 0.0], [0.0, 0.0, 32.292]], "sites_fractional": [["Si", 0.9944, 0.9718, 0.4218], ["Si", 0.272, 0.2656, 0.4276], ["Si", 0.025, 0.5165, 0.4192], ["Si", 0.2377, 0.7206, 0.4173], ["Si", 0.5258, 0.014, 0.4241], ["Si", 0.7239, 0.2328, 0.4306], ["Si", 0.4672, 0.4795, 0.4263], ["Si", 0.7865, 0.7651, 0.4175], ["Si", 0.1304, 0.3662, 0.3809], ["Si", 0.3799, 0.1247, 0.3829], ["Si", 0.1323, 0.8717, 0.3771], ["Si", 0.3782, 0.6141, 0.377], ["Si", 0.62, 0.3732, 0.3844], ["Si", 0.8776, 0.1289, 0.3861], ["Si", 0.6301, 0.8728, 0.3805], ["Si", 0.8818, 0.6189, 0.376], ["Si", 0.9986, 0.2477, 0.3394], ["Si", 0.255, 0.0042, 0.338], ["Si", 0.0031, 0.7499, 0.3353], ["Si", 0.2471, 0.4948, 0.3364], ["Si", 0.5002, 0.2506, 0.3387], ["Si", 0.7541, 0.0038, 0.3392], ["Si", 0.5019, 0.7497, 0.338], ["Si", 0.745, 0.4954, 0.3386], ["Si", 0.125, 0.125, 0.2948], ["Si", 0.375, 0.375, 0.2948], ["Si", 0.125, 0.625, 0.2948], ["Si", 0.375, 0.875, 0.2948], ["Si", 0.625, 0.125, 0.2948], ["Si", 0.875, 0.375, 0.2948], ["Si", 0.625, 0.625, 0.2948], ["Si", 0.875, 0.875, 0.2948], ["Si", 0.0, 0.0, 0.2527], ["Si", 0.25, 0.25, 0.2527], ["Si", 0.0, 0.5, 0.2527], ["Si", 0.25, 0.75, 0.2527], ["Si", 0.5, 0.0, 0.2527], ["Si", 0.75, 0.25, 0.2527], ["Si", 0.5, 0.5, 0.2527], ["Si", 0.75, 0.75, 0.2527], ["Si", 0.125, 0.375, 0.2106], ["Si", 0.375, 0.125, 0.2106], ["Si", 0.125, 0.875, 0.2106], ["Si", 0.375, 0.625, 0.2106], ["Si", 0.625, 0.375, 0.2106], ["Si", 0.875, 0.125, 0.2106], ["Si", 0.625, 0.875, 0.2106], ["Si", 0.875, 0.625, 0.2106], ["Si", 0.0, 0.25, 0.1685], ["Si", 0.25, 0.0, 0.1685], ["Si", 0.0, 0.75, 0.1685], ["Si", 0.25, 0.5, 0.1685], ["Si", 0.5, 0.25, 0.1685], ["Si", 0.75, 0.0, 0.1685], ["Si", 0.5, 0.75, 0.1685], ["Si", 0.75, 0.5, 0.1685], ["Si", 0.125, 0.125, 0.1263], ["Si", 0.375, 0.375, 0.1263], ["Si", 0.125, 0.625, 0.1263], ["Si", 0.375, 0.875, 0.1263], ["Si", 0.625, 0.125, 0.1263], ["Si", 0.875, 0.375, 0.1263], ["Si", 0.625, 0.625, 0.1263], ["Si", 0.875, 0.875, 0.1263], ["Si", 0.9963, 0.0024, 0.0837], ["Si", 0.2448, 0.256, 0.0825], ["Si", 0.9965, 0.5038, 0.0817], ["Si", 0.2533, 0.7417, 0.0853], ["Si", 0.4999, 0.0019, 0.0857], ["Si", 0.7546, 0.2463, 0.0841], ["Si", 0.4985, 0.5004, 0.0839], ["Si", 0.7518, 0.7494, 0.0817], ["Si", 0.1164, 0.3767, 0.0376], ["Si", 0.3777, 0.1299, 0.0444], ["Si", 0.1227, 0.8676, 0.0476], ["Si", 0.3699, 0.615, 0.0397], ["Si", 0.626, 0.3727, 0.0448], ["Si", 0.876, 0.1243, 0.038], ["Si", 0.6194, 0.876, 0.0426], ["Si", 0.8777, 0.6318, 0.0353], ["Si", 0.9685, 0.2763, 0.9929], ["Si", 0.2589, 0.9845, 0.0102], ["Si", 0.0416, 0.7379, 0.9956], ["Si", 0.2258, 0.5124, 0.9936], ["Si", 0.5257, 0.2287, 0.0019], ["Si", 0.7265, 0.0143, 0.9992], ["Si", 0.463, 0.7788, 0.0033], ["Si", 0.7548, 0.4818, 0.0001], ["Ga", 0.6722, 0.4163, 0.9109], ["O", 0.6314, 0.2651, 0.888], ["O", 0.5111, 0.7337, 0.9589], ["O", 0.2256, 0.2117, 0.4729], ["Sc", 0.0912, 0.7471, 0.5872], ["Ga", 0.8078, 0.5911, 0.7822], ["O", 0.8596, 0.9068, 0.8513], ["O", 0.8674, 0.1927, 0.855], ["Ga", 0.5122, 0.7115, 0.6627], ["O", 0.8942, 0.5514, 0.8291], ["Ga", 0.5569, 0.6299, 0.5646], ["O", 0.4636, 0.3733, 0.7313], ["Ga", 0.686, 0.1083, 0.7593], ["O", 0.1728, 0.0485, 0.9761], ["O", 0.7085, 0.038, 0.8105], ["O", 0.5855, 0.5383, 0.8812], ["O", 0.3443, 0.0482, 0.5926], ["O", 0.5617, 0.8305, 0.871], ["O", 0.8109, 0.5512, 0.6596], ["O", 0.7552, 0.2945, 0.4747], ["Ga", 0.6918, 0.4923, 0.6934], ["Sc", 0.6148, 0.6973, 0.9138], ["Ga", 0.9279, 0.779, 0.7053], ["Ga", 0.3418, 0.4533, 0.7619], ["Sc", 0.998, 0.5328, 0.6472], ["O", 0.0772, 0.1421, 0.6812], ["O", 0.8553, 0.3756, 0.9875], ["O", 0.2182, 0.9189, 0.7339], ["O", 0.1133, 0.1703, 0.5923], ["O", 0.1892, 0.4057, 0.54], ["O", 0.2627, 0.1837, 0.9087], ["O", 0.777, 0.9565, 0.9564], ["O", 0.2979, 0.3096, 0.7949], ["O", 0.6355, 0.3413, 0.6711], ["O", 0.2733, 0.8573, 0.8173], ["Ga", 0.781, 0.6913, 0.6288], ["O", 0.0065, 0.2498, 0.9445], ["O", 0.0543, 0.6186, 0.8854], ["Ga", 0.6912, 0.9543, 0.671], ["O", 0.8406, 0.4317, 0.8992], ["Sc", 0.7707, 0.376, 0.5297], ["O", 0.1507, 0.6036, 0.8002], ["O", 0.0633, 0.6819, 0.6894], ["O", 0.6195, 0.673, 0.6158], ["N", 0.5957, 0.235, 0.7943], ["O", 0.8824, 0.8741, 0.4294], ["Ga", 0.1355, 0.2643, 0.8134], ["O", 0.3591, 0.8839, 0.9922], ["N", 0.1307, 0.6737, 0.5288], ["O", 0.2499, 0.5422, 0.724], ["O", 0.5349, 0.1644, 0.6236], ["Ga", 0.2228, 0.3509, 0.9053], ["O", 0.6181, 0.0136, 0.7192], ["O", 0.5128, 0.5701, 0.4629], ["O", 0.3286, 0.8484, 0.5349], ["O", 0.1252, 0.6259, 0.4269], ["O", 0.4164, 0.2974, 0.5477], ["Ga", 0.141, 0.9752, 0.6882], ["O", 0.3981, 0.5796, 0.554], ["O", 0.039, 0.3697, 0.6234], ["Sc", 0.3061, 0.4813, 0.6021], ["N", 0.0902, 0.097, 0.808], ["Ga", 0.3132, 0.3269, 0.5044], ["N", 0.7495, 0.4516, 0.7499], ["O", 0.5533, 0.8911, 0.6459], ["O", 0.3623, 0.064, 0.7747], ["Sc", 0.4461, 0.2243, 0.9032], ["O", 0.624, 0.1204, 0.9881], ["Ga", 0.0609, 0.3181, 0.5684], ["Ga", 0.8857, 0.5937, 0.8859], ["Ga", 0.639, 0.6409, 0.4886], ["O", 0.1679, 0.6009, 0.6213], ["O", 0.6265, 0.1191, 0.4378], ["Ga", 0.4235, 0.1873, 0.806], ["O", 0.0209, 0.8075, 0.9499], ["N", 0.1542, 0.6427, 0.9775], ["O", 0.681, 0.5186, 0.957], ["Ga", 0.0627, 0.5215, 0.5138], ["Sc", 0.4243, 0.9416, 0.7312], ["O", 0.7964, 0.719, 0.9057], ["Ga", 0.4689, 0.1518, 0.5655], ["Sc", 0.258, 0.6663, 0.6763], ["O", 0.0215, 0.0202, 0.8979], ["O", 0.0917, 0.9138, 0.5577], ["O", 0.5576, 0.0275, 0.5464], ["O", 0.4696, 0.9455, 0.4635], ["Sc", 0.1799, 0.7183, 0.9183], ["O", 0.9313, 0.6824, 0.6056], ["O", 0.2587, 0.4426, 0.9503], ["O", 0.4824, 0.2872, 0.9586], ["Sc", 0.3939, 0.913, 0.8629], ["Ga", 0.4325, 0.527, 0.8571], ["Ga", 0.3069, 0.6822, 0.5192], ["O", 0.9742, 0.942, 0.7059], ["O", 0.1673, 0.9036, 0.6377], ["Ga", 0.4836, 0.9056, 0.518], ["Ga", 0.2873, 0.6894, 0.8157], ["Ga", 0.6939, 0.2342, 0.629], ["O", 0.6853, 0.6898, 0.7985], ["O", 0.3822, 0.0802, 0.6855], ["Ga", 0.1535, 0.2564, 0.6445], ["N", 0.0959, 0.3562, 0.8646], ["O", 0.7439, 0.2847, 0.5802], ["Ga", 0.5413, 0.6824, 0.7658], ["Ga", 0.6988, 0.1859, 0.8428], ["O", 0.9889, 0.4757, 0.4658], ["O", 0.2819, 0.7574, 0.4643], ["O", 0.3208, 0.6539, 0.8724], ["O", 0.5908, 0.6304, 0.7094], ["Sc", 0.4425, 0.2657, 0.6754], ["O", 0.3894, 0.7846, 0.6961], ["Sc", 0.6864, 0.8595, 0.8263], ["N", 0.3642, 0.3814, 0.4494], ["O", 0.8358, 0.1691, 0.7363], ["Ga", 0.9487, 0.2986, 0.8935], ["O", 0.9929, 0.4396, 0.7038], ["O", 0.6727, 0.5374, 0.5349], ["O", 0.5706, 0.7566, 0.5255], ["O", 0.7657, 0.6954, 0.4611], ["O", 0.445, 0.0946, 0.8555], ["N", 0.3031, 0.3343, 0.6442], ["O", 0.7882, 0.8112, 0.6717], ["Ga", 0.9124, 0.095, 0.6909], ["Ga", 0.207, 0.9913, 0.7858], ["O", 0.2614, 0.8977, 0.905], ["Sc", 0.9122, 0.339, 0.7442], ["O", 0.0684, 0.9807, 0.465], ["Ga", 0.9634, 0.0432, 0.8439], ["Ga", 0.6036, 0.3739, 0.7629], ["Ga", 0.0626, 0.5099, 0.8371], ["O", 0.7836, 0.0915, 0.6528], ["Sc", 0.0754, 0.5634, 0.7424], ["Ga", 0.1742, 0.0419, 0.9206], ["Sc", 0.8899, 0.889, 0.9158], ["Ga", 0.4421, 0.0163, 0.6371], ["O", 0.0428, 0.3882, 0.7833], ["O", 0.9181, 0.6826, 0.7518], ["O", 0.3989, 0.5961, 0.6423], ["N", 0.423, 0.576, 0.7965], ["O", 0.5185, 0.8462, 0.7767], ["O", 0.3772, 0.3767, 0.8754], ["Ga", 0.1794, 0.0135, 0.5914], ["O", 0.9489, 0.4188, 0.5434], ["Sc", 0.1572, 0.8698, 0.5013]]}, "structure_after_r2scan": {"lattice_angstrom": [[10.88, 0.0, 0.0], [0.0, 10.88, 0.0], [0.0, 0.0, 32.292]], "sites_fractional": [["Si", 0.9923, 0.974, 0.4208], ["Si", 0.2714, 0.2666, 0.4278], ["Si", 0.0221, 0.5153, 0.4183], ["Si", 0.2325, 0.7218, 0.4168], ["Si", 0.5245, 0.0122, 0.423], ["Si", 0.7196, 0.2322, 0.4299], ["Si", 0.4646, 0.4829, 0.4258], ["Si", 0.7852, 0.7662, 0.4177], ["Si", 0.1293, 0.3651, 0.3808], ["Si", 0.378, 0.1251, 0.383], ["Si", 0.1306, 0.8736, 0.3767], ["Si", 0.3759, 0.6171, 0.3768], ["Si", 0.6177, 0.3744, 0.3846], ["Si", 0.8751, 0.1304, 0.3858], ["Si", 0.6298, 0.8721, 0.3798], ["Si", 0.8783, 0.6186, 0.376], ["Si", 0.9978, 0.2472, 0.3389], ["Si", 0.2545, 0.004, 0.3377], ["Si", 0.0019, 0.7491, 0.3357], ["Si", 0.2466, 0.4948, 0.3366], ["Si", 0.4993, 0.2507, 0.3389], ["Si", 0.7539, 0.0035, 0.3391], ["Si", 0.5017, 0.7497, 0.3376], ["Si", 0.7436, 0.4947, 0.3384], ["Si", 0.125, 0.125, 0.2948], ["Si", 0.375, 0.375, 0.2948], ["Si", 0.125, 0.625, 0.2948], ["Si", 0.375, 0.875, 0.2948], ["Si", 0.625, 0.125, 0.2948], ["Si", 0.875, 0.375, 0.2948], ["Si", 0.625, 0.625, 0.2948], ["Si", 0.875, 0.875, 0.2948], ["Si", 0.0, 0.0, 0.2527], ["Si", 0.25, 0.25, 0.2527], ["Si", 0.0, 0.5, 0.2527], ["Si", 0.25, 0.75, 0.2527], ["Si", 0.5, 0.0, 0.2527], ["Si", 0.75, 0.25, 0.2527], ["Si", 0.5, 0.5, 0.2527], ["Si", 0.75, 0.75, 0.2527], ["Si", 0.125, 0.375, 0.2106], ["Si", 0.375, 0.125, 0.2106], ["Si", 0.125, 0.875, 0.2106], ["Si", 0.375, 0.625, 0.2106], ["Si", 0.625, 0.375, 0.2106], ["Si", 0.875, 0.125, 0.2106], ["Si", 0.625, 0.875, 0.2106], ["Si", 0.875, 0.625, 0.2106], ["Si", 0.0, 0.25, 0.1685], ["Si", 0.25, 0.0, 0.1685], ["Si", 0.0, 0.75, 0.1685], ["Si", 0.25, 0.5, 0.1685], ["Si", 0.5, 0.25, 0.1685], ["Si", 0.75, 0.0, 0.1685], ["Si", 0.5, 0.75, 0.1685], ["Si", 0.75, 0.5, 0.1685], ["Si", 0.125, 0.125, 0.1263], ["Si", 0.375, 0.375, 0.1263], ["Si", 0.125, 0.625, 0.1263], ["Si", 0.375, 0.875, 0.1263], ["Si", 0.625, 0.125, 0.1263], ["Si", 0.875, 0.375, 0.1263], ["Si", 0.625, 0.625, 0.1263], ["Si", 0.875, 0.875, 0.1263], ["Si", 0.9946, 0.0044, 0.0838], ["Si", 0.2455, 0.2576, 0.0822], ["Si", 0.9961, 0.5051, 0.0821], ["Si", 0.2525, 0.742, 0.0858], ["Si", 0.4982, 0.0065, 0.0843], ["Si", 0.7551, 0.2472, 0.0838], ["Si", 0.4973, 0.5026, 0.0843], ["Si", 0.7495, 0.7532, 0.0818], ["Si", 0.1169, 0.381, 0.0376], ["Si", 0.3819, 0.1421, 0.0413], ["Si", 0.124, 0.8714, 0.0488], ["Si", 0.3705, 0.6181, 0.0397], ["Si", 0.6306, 0.3812, 0.0455], ["Si", 0.8768, 0.1273, 0.0364], ["Si", 0.6186, 0.8797, 0.0412], ["Si", 0.8809, 0.6384, 0.0364], ["Si", 0.9684, 0.2855, 0.993], ["Si", 0.2585, 0.9915, 0.0123], ["Si", 0.0439, 0.7425, 0.997], ["Si", 0.227, 0.5177, 0.9943], ["Si", 0.538, 0.2451, 0.9995], ["Si", 0.7244, 0.0198, 0.9983], ["Si", 0.4581, 0.7837, 0.0033], ["Si", 0.7593, 0.4922, 0.0014], ["Ga", 0.6501, 0.4104, 0.9183], ["O", 0.6222, 0.2645, 0.8865], ["O", 0.492, 0.7353, 0.9575], ["O", 0.2245, 0.2135, 0.4731], ["Sc", 0.0777, 0.7431, 0.5875], ["Ga", 0.7951, 0.5961, 0.782], ["O", 0.874, 0.9146, 0.8526], ["O", 0.861, 0.1965, 0.8559], ["Ga", 0.4977, 0.7057, 0.66], ["O", 0.8893, 0.5613, 0.8284], ["Ga", 0.5452, 0.6299, 0.5633], ["O", 0.4569, 0.3565, 0.7302], ["Ga", 0.6699, 0.0935, 0.7632], ["O", 0.1624, 0.0505, 0.9798], ["O", 0.688, 0.0236, 0.8163], ["O", 0.5712, 0.534, 0.8858], ["O", 0.328, 0.0473, 0.5947], ["O", 0.5547, 0.8289, 0.8722], ["O", 0.7969, 0.5456, 0.6609], ["O", 0.7482, 0.2952, 0.4742], ["Ga", 0.6769, 0.4848, 0.6947], ["Sc", 0.6057, 0.6932, 0.916], ["Ga", 0.9206, 0.7734, 0.7059], ["Ga", 0.3366, 0.4375, 0.7612], ["Sc", 0.9839, 0.5278, 0.6486], ["O", 0.0619, 0.1394, 0.6815], ["O", 0.8523, 0.3814, 0.9863], ["O", 0.2043, 0.9246, 0.7349], ["O", 0.099, 0.1697, 0.5911], ["O", 0.1751, 0.4066, 0.54], ["O", 0.2599, 0.1887, 0.9145], ["O", 0.7721, 0.9583, 0.9551], ["O", 0.2891, 0.2984, 0.794], ["O", 0.6242, 0.3379, 0.6696], ["O", 0.242, 0.8719, 0.8248], ["Ga", 0.7691, 0.6851, 0.6297], ["O", 0.0116, 0.2687, 0.9439], ["O", 0.0421, 0.6249, 0.887], ["Ga", 0.6784, 0.9433, 0.6756], ["O", 0.8216, 0.4348, 0.8992], ["Sc", 0.757, 0.3729, 0.5298], ["O", 0.1586, 0.6059, 0.7999], ["O", 0.0563, 0.6748, 0.6896], ["O", 0.6086, 0.6693, 0.6145], ["N", 0.588, 0.2272, 0.795], ["O", 0.8827, 0.8742, 0.4289], ["Ga", 0.1272, 0.2733, 0.8145], ["O", 0.3575, 0.8923, 0.9929], ["N", 0.1189, 0.6735, 0.5285], ["O", 0.2434, 0.5307, 0.7245], ["O", 0.5217, 0.162, 0.6227], ["Ga", 0.2085, 0.352, 0.9083], ["O", 0.607, 0.9774, 0.7272], ["O", 0.5097, 0.576, 0.4617], ["O", 0.3176, 0.8503, 0.5341], ["O", 0.1219, 0.6247, 0.4255], ["O", 0.3955, 0.3065, 0.5518], ["Ga", 0.1224, 0.9721, 0.6887], ["O", 0.3859, 0.5808, 0.5525], ["O", 0.0241, 0.3668, 0.6234], ["Sc", 0.2967, 0.4702, 0.5996], ["N", 0.0843, 0.1081, 0.8076], ["Ga", 0.3049, 0.3338, 0.5045], ["N", 0.7342, 0.4531, 0.7519], ["O", 0.5469, 0.8877, 0.6451], ["O", 0.3641, 0.0497, 0.7766], ["Sc", 0.4391, 0.2308, 0.9032], ["O", 0.6254, 0.1287, 0.9851], ["Ga", 0.0457, 0.3177, 0.5684], ["Ga", 0.8712, 0.5942, 0.8854], ["Ga", 0.6339, 0.6463, 0.4886], ["O", 0.1572, 0.5927, 0.6199], ["O", 0.6233, 0.1179, 0.4375], ["Ga", 0.4179, 0.179, 0.807], ["O", 0.0181, 0.8084, 0.9506], ["N", 0.1544, 0.6474, 0.9777], ["O", 0.6856, 0.5358, 0.9586], ["Ga", 0.0508, 0.521, 0.5138], ["Sc", 0.3991, 0.9297, 0.7292], ["O", 0.7821, 0.7328, 0.8957], ["Ga", 0.4468, 0.1563, 0.5673], ["Sc", 0.2482, 0.6479, 0.6745], ["O", 0.0198, 0.0329, 0.9008], ["O", 0.08, 0.9105, 0.5573], ["O", 0.5338, 0.0404, 0.5425], ["O", 0.4667, 0.9393, 0.4613], ["Sc", 0.1766, 0.7206, 0.9189], ["O", 0.9195, 0.6756, 0.6062], ["O", 0.2611, 0.4484, 0.9506], ["O", 0.5178, 0.3175, 0.9546], ["Sc", 0.3837, 0.9109, 0.8665], ["Ga", 0.4259, 0.5222, 0.8561], ["Ga", 0.2944, 0.6842, 0.5189], ["O", 0.9591, 0.9385, 0.7079], ["O", 0.1432, 0.9041, 0.6374], ["Ga", 0.4718, 0.9081, 0.5166], ["Ga", 0.2905, 0.7121, 0.8105], ["Ga", 0.6829, 0.2273, 0.6291], ["O", 0.6737, 0.7099, 0.7935], ["O", 0.3822, 0.0742, 0.6868], ["Ga", 0.1381, 0.253, 0.6447], ["N", 0.0876, 0.366, 0.8651], ["O", 0.733, 0.2798, 0.5801], ["Ga", 0.5294, 0.6588, 0.7654], ["Ga", 0.6918, 0.1821, 0.8435], ["O", 0.9853, 0.4738, 0.4647], ["O", 0.2715, 0.7584, 0.4643], ["O", 0.3242, 0.6627, 0.8662], ["O", 0.5726, 0.6252, 0.7077], ["Sc", 0.4332, 0.2623, 0.6751], ["O", 0.366, 0.7861, 0.6868], ["Sc", 0.7065, 0.8478, 0.8378], ["N", 0.3619, 0.3841, 0.4491], ["O", 0.8186, 0.164, 0.7405], ["Ga", 0.9378, 0.3096, 0.8935], ["O", 0.9786, 0.4349, 0.7053], ["O", 0.6624, 0.5375, 0.534], ["O", 0.5616, 0.7602, 0.5255], ["O", 0.7628, 0.701, 0.462], ["O", 0.4281, 0.0946, 0.8584], ["N", 0.289, 0.3289, 0.6442], ["O", 0.78, 0.8034, 0.6725], ["Ga", 0.8963, 0.0941, 0.6941], ["Ga", 0.2, 0.9972, 0.7879], ["O", 0.2548, 0.8994, 0.9095], ["Sc", 0.897, 0.337, 0.7468], ["O", 0.0646, 0.987, 0.4642], ["Ga", 0.9678, 0.0551, 0.846], ["Ga", 0.5841, 0.381, 0.7696], ["Ga", 0.0621, 0.5252, 0.8387], ["O", 0.7628, 0.0866, 0.6572], ["Sc", 0.0691, 0.5562, 0.7442], ["Ga", 0.1711, 0.046, 0.9247], ["Sc", 0.8939, 0.8958, 0.9169], ["Ga", 0.4335, 0.0111, 0.6371], ["O", 0.0345, 0.3933, 0.783], ["O", 0.9133, 0.6768, 0.7521], ["O", 0.3912, 0.5819, 0.6401], ["N", 0.4464, 0.5301, 0.7961], ["O", 0.413, 0.7783, 0.7741], ["O", 0.3622, 0.3762, 0.8757], ["Ga", 0.1623, 0.012, 0.592], ["O", 0.9348, 0.4176, 0.5427], ["Sc", 0.1452, 0.8713, 0.501]]}, "definitions": "The barrier for holes is the channel's valence edge less the insulator's, and that for electrons is the insulator's conduction edge less the channel's. By our own rule, the glass's valence edge passes over one filled level for every 20 anions, which in oxides usually puts it 0.2 to 0.7 eV under the highest, and with nitrogen can put it further. Its conduction edge passes over up to as many empty levels that are spread over fewer than ten atoms.", "notes_on_the_results": {"why_null": "Most of this design's stacks have no gap, so charge can cross their interfaces and pin the line-up. The mean barriers are left null, as are those of each stack with no gap."}, "run_times": ["r²SCAN and HSE06 on the channel's crystal in our DFT code (8 atoms): 26 s on 16 vCPUs (Intel Xeon).", "melt, quench and vibrations of the glass with PET-MAD, 6 runs (119 atoms): 2,604 to 2,888 s each on 4 vCPUs (AMD EPYC).", "r²SCAN relaxation of the glass in our DFT code, 6 runs (119 atoms): 227 to 955 s each on 16 vCPUs (AMD EPYC, Intel Xeon).", "levels of the glass in our DFT code, once with HSE06 and twice with dielectric-dependent PBE0, 6 runs (119 atoms): 336 to 1,006 s each on 16 vCPUs (AMD EPYC, Intel Xeon).", "melt and quench of the insulator on the channel with PET-MAD, 10 runs (232 atoms): 1,165 to 1,618 s each on 16 vCPUs (AMD EPYC).", "r²SCAN relaxation of the stack in our DFT code, 10 runs (232 atoms): 124 to 445 s each on 16 vCPUs (AMD EPYC, Intel Xeon)."]}